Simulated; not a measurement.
{"formula": "CdRuTeO6", "space_group": "P-31c", "property": "a calculation that gave no result", "of": {"calculation": "magnetocrystalline anisotropy", "settings": {"functional": "r2SCAN", "self-consistent": false}}, "method": {"name": "magnetocrystalline anisotropy, for the crystal as relaxed in r²SCAN", "program": "dft"}, "notes": ["The remaining notes are on the crystal's structure and ground state.", "The magnetic orders were compared without spin–orbit coupling, which is strong on Ru, and can change which is lowest.", "r²SCAN can choose the wrong magnetic order, or give one to a crystal that really has none."], "caution": "The crystal's structure or ground state is in some doubt; see the notes after the results.", "structure": {"cell": {"a": 5.208, "c": 9.578}, "sites": [["Cd", "2b", 0, 0, 0], ["Ru", "2c", "1/3", "2/3", 0.25], ["Te", "2d", "2/3", "1/3", 0.25], ["O", "12i", 0.0054, 0.3674, 0.6394]], "relaxed_in": "r²SCAN", "starting_structure": "a calculated one from the Alexandria database"}, "ground_state": {"method": "r²SCAN", "program": "dft", "energy_above_hull_meV_per_atom": 14, "magnetic_order": "antiferromagnetic"}, "notes_on_the_results": {"notes": ["The anisotropy is not settled, since second variation couldn't be solved, and self-consistent runs alone aren't made for an order of so low a symmetry. The finest k-mesh has 45 points, with a smearing of 0.05 eV.", "The remaining notes are on the crystal's structure and ground state.", "A distortion to a lower symmetry strains the crystal by up to 1.1% and shifts atoms by up to 0.04 Å, which is averaged out in the structure that is given.", "Without a U, the gap in r²SCAN of a compound with moments on an open d shell can be several times too narrow."]}, "run_times": {"this_calculation": ["r²SCAN single point with force-theorem magnetic anisotropy, stopped by an error (36 atoms, 45 k-points, spin-polarised): 7.2 min on 16 vCPUs (Intel Xeon).", "r²SCAN single point (36 atoms, 45 k-points, spin-polarised): 1.7 min on 16 vCPUs (AMD EPYC).", "pymatgen, Ewald sums of magnetic dipoles: 1 s on 4 vCPUs (AMD EPYC).", "Together these used 2.4 vCPU-hours."]}}